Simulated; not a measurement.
{"film": "amorphous Ga–Zn oxide (Ga:Zn = 1:1)", "defect": "one H in an oxygen vacancy", "method": "Plane-wave PAW DFT in VASP 6.6.1, with the potentials In_d, Ga_d_GW, Zn, O and H, at 450 eV, in a periodic amorphous cell of about 72 metal atoms, made self-consistent at the one k-point (¼, ¼, ¼). Each run begins with a rough one in PBEsol, which in a charged cell gives a BRMIX warning, as it starts from neutral atoms. Every run is a single point at a structure that r²SCAN relaxed in our DFT code, in a cell that a learned potential had quenched. A defect's structure is a minimum from a search about one site. It needn't be the lowest there, nor its charge the stable one. The cell has one defect for about 100 O, and a uniform background cancels any charge. Its O are matched to the perfect film's by the least movement, which also names any vacant site, and a distance from the defect is from the nearest of that site and its H. r²SCAN and LAK are meta-GGAs, and HSE06 is a screened hybrid. A quadrupole coupling, as NMR sees it, is C_Q = eQV_zz/h, where V_zz is the largest principal value in size of the electric field gradient at the nucleus, with the atoms at rest and no spin. η is that tensor's asymmetry, from 0 to 1, and near 1 the sign of C_Q means little. Q is 2.85783 for ²H, −25.58 for ¹⁷O, 772 for ¹¹⁵In, 107 for ⁷¹Ga and 122 for ⁶⁷Zn, in mb (Pyykkö, Mol. Phys. 116, 1328, 2018), the last good to 8%. The cores are frozen, so their polarisation is left out. The atoms described are any H, any hydroxyl's O, the nearest metal to any H on metal and, where electrons are trapped, the nearby metal or pair of metals whose spheres gain most s electrons in r²SCAN. Beside an H, those must also match the metals that hold the electrons in our DFT code. If that leaves no O or no metal, the most changed one is added, which is that within 4 Å whose 1s level the defect moves most, up or down. In, Ga and Zn count as bonded to O within 2.65, 2.35 and 2.5 Å, and to H within 2.45, 2.2 and 2.25, and H to O within 1.3.", "film's_making": "The film is modelled by 8 cubic, periodic and stoichiometric cells of 162 atoms, with no surface and no hydrogen of their own. A learned potential cooled each from a melt, at 10 K/ps from 1,900 to 700 K, at no pressure. r²SCAN relaxed the cells to zero pressure, though a cube keeps a shear stress of about 1 GPa, and aged them: it put a vacancy (neutral, and +2) or a proton at each O, or a hydride beside each metal atom, relaxed, undid that and relaxed again, and kept any form that was over 0.04 eV lower with no O–O or metal–metal bond. A wider search can still find lower ones. A sputtered or ALD film isn't made so, and its structure may differ.", "known_errors": "Against PySCF's r²SCAN with all electrons in 11 small molecules, the gradients at In, Ga and Zn were on average 10 to 12% too small with the usual potentials, and 2 to 4% with semicore ones, which free the next s and p shells. With either they were about 4% too small at O, and 3% too large at H. In four cells of amorphous InGaZnO₄, semicore potentials raised In's by 10%, Ga's by 9% and Zn's by 4%. No value here is corrected for that. In five defects' cells with the usual potentials, a cutoff of 600 eV or four k-points moved an element's in r²SCAN by under 1% on average. No larger cell was tried, and no second code has repeated a film.", "lab_check": "Against seven measured couplings of Zn, Ga and O in crystalline oxides and hydroxides, r²SCAN's median miss was 20%, which misses our bar of 15%, LAK's 20% and HSE06's 18%. r²SCAN's were 20 to 26% too small at three Ga, 43% at the one Zn, and up to 17% too large at three O. With semicore potentials, which we tried afterwards, its median miss was 18%. We found none at In or H, or in a film.", "series": "Quadrupole couplings: single H atoms in oxygen vacancies in amorphous Ga–Zn oxide (Ga:Zn = 1:1)", "cell": {"name": "cell 2, site 98", "atoms_with_no_defect": "Ga36 Zn36 O90", "side_Å": 12.53, "film's_density_g/cm³": 5.17}, "charge": "+1", "hydrogen_is": "H on metal", "metals_about_the_vacant_site_in_the_perfect_film": "Ga2Zn2", "atoms_within_4_Å_of_the_defect_or_described_below,_by_their_numbers_in_this_cell,_xyz_in_Å": "the vacant site: 0.27 -0.44 -0.08; H 161: 0.00 0.00 0.00; Zn 60: 0.92 1.09 -0.89; Zn 51: -0.79 0.26 1.50; O 75: -0.25 -1.38 -2.19; Ga 6: -0.87 -2.46 -0.87; O 84: 2.62 1.16 0.06; O 92: 0.54 1.12 2.60; O 85: -2.42 -1.67 -0.04; Zn 63: 0.46 -2.60 1.93; O 146: 0.05 2.80 -0.98; O 112: 2.84 -1.65 -0.93; Ga 35: 3.19 -0.53 0.46; O 157: 0.26 -3.39 0.23; O 118: -2.58 0.96 1.21; O 89: 2.24 -1.53 1.90; Zn 47: 1.68 -1.63 -2.47; O 73: -0.98 -1.46 2.49; Zn 44: -1.28 0.04 -2.82; O 83: -2.43 1.16 -1.60; O 141: 2.04 0.51 -2.62; Ga 13: -3.34 0.06 -0.26; Ga 5: -1.73 2.86 -1.24; Zn 54: 1.57 -0.28 3.33", "nuclei": [{"nucleus": "²H of atom 161", "is": "an H on metal", "neighbours_(and_how_many_O_each_metal_has)": "Zn at 1.68 Å (3 O), Zn at 1.71 Å (3 O); nearest O at 2.60 and 2.87 Å", "C_Q_MHz": {"r²SCAN": 0.06, "LAK": 0.062, "HSE06": 0.063}, "η": {"r²SCAN": 0.38, "LAK": 0.38, "HSE06": 0.38}}, {"nucleus": "¹⁷O of atom 85", "is": "the most changed O within 4 Å", "neighbours_(and_how_many_O_each_metal_has)": "Ga at 1.93 Å (4 O), Ga at 1.97 Å (5 O), Zn at 2.04 Å (5 O), Zn at 2.04 Å (4 O)", "from_the_defect_Å": 2.94, "in_the_perfect_film": "Ga at 1.92 Å (5 O), Ga at 1.95 Å (5 O), Zn at 2.02 Å (5 O), Zn at 2.04 Å (5 O)", "moved_from_there_Å": 0.13, "in_the_perfect_film_in_r²SCAN": {"C_Q_MHz": 2.9, "η": 0.73}, "C_Q_MHz": {"r²SCAN": -2.93, "LAK": -2.81, "HSE06": -3.05}, "η": {"r²SCAN": 0.77, "LAK": 0.8, "HSE06": 0.73}}, {"nucleus": "⁶⁷Zn of atom 60", "is": "the nearest metal to an H on metal", "neighbours": "O at 1.92, 1.94 and 2.14 Å; H at 1.68 Å; nearest metal Zn at 3.05 Å", "from_the_defect_Å": 1.68, "in_the_perfect_film": "O at 1.88, 1.99, 2.07 and 2.07 Å; nearest metal Ga at 2.66 Å", "moved_from_there_Å": 0.28, "in_the_perfect_film_in_r²SCAN": {"C_Q_MHz": -22.9, "η": 0.31}, "C_Q_MHz": {"r²SCAN": 16.6, "LAK": 17.1, "HSE06": 17.3}, "η": {"r²SCAN": 0.57, "LAK": 0.53, "HSE06": 0.54}}], "other_atoms_within_4_Å": {"columns": "the atom (and its neighbours), its distance from the defect in Å, C_Q in MHz in the perfect film in r²SCAN, the same here in r²SCAN, LAK and HSE06, and η here in r²SCAN", "rows": ["Zn 51 (3 O and 1 H, was 4 O) 1.71 -12.2 -13.7 -13.6 -13.8 0.46", "O 75 (GaZn2) 2.37 5.30 5.71 5.36 5.83 0.40", "Ga 6 (4 O, was 5 O) 2.45 -15.0 -16.8 -16.8 -17.6 0.82", "O 84 (Ga2Zn) 2.84 -4.69 4.67 4.39 4.83 0.78", "O 92 (GaZn2) 2.88 5.02 5.11 4.74 5.29 0.51", "Zn 63 (4 O) 2.96 -17.5 -22.4 -22.7 -23.2 0.40", "O 146 (GaZn2) 2.96 5.01 4.98 4.60 5.18 0.34", "O 112 (GaZn2) 2.97 5.35 5.58 5.21 5.76 0.77", "Ga 35 (4 O) 2.97 14.5 28.3 28.6 29.4 0.57", "O 157 (GaZn2) 2.97 4.68 4.91 4.58 5.11 0.74", "O 118 (Ga2Zn) 3.00 4.42 4.59 4.40 4.71 0.15", "O 89 (Ga2Zn2) 3.01 2.25 2.83 2.70 2.93 0.31", "Zn 47 (4 O) 3.02 23.6 24.8 25.4 25.2 0.35", "O 73 (Zn4) 3.04 0.96 -0.65 -0.64 -0.66 0.43", "Zn 44 (4 O) 3.10 -24.9 -22.1 -22.3 -23.0 0.73", "O 83 (Ga2Zn2) 3.13 3.03 2.81 2.67 2.89 0.92", "O 141 (GaZn3) 3.24 -1.40 1.75 1.57 1.87 0.56", "Ga 13 (5 O) 3.35 -20.5 -25.7 -25.9 -26.9 0.24", "Ga 5 (4 O) 3.57 -12.5 -13.2 -13.1 -13.9 0.73", "Zn 54 (4 O) 3.65 -19.3 -20.5 -20.6 -21.4 0.51"]}, "run_times": ["r²SCAN ground state, with core levels and field gradients, in VASP, 2 runs (162 atoms): 400 to 503 s each on 16 vCPUs (AMD EPYC, Intel Xeon).", "LAK ground state, with core levels and field gradients, in VASP (162 atoms): 529 s on 16 vCPUs (Intel Xeon).", "HSE06 ground state, with core levels and field gradients, in VASP (162 atoms): 2,142 s on 16 vCPUs (AMD EPYC)."]}